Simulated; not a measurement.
{"formula": "Ba4Te2SeS", "space_group": "P2/m", "property": "effective masses", "method": {"name": "r²SCAN+rVV10 without spin–orbit coupling or phonons, as the bare bands' conductivity masses, averaged over each edge's carriers at 300 K", "program": "The DFT code and BoltzTraP2 26.3.1", "known_error": "In our tests against HSE06 with spin–orbit coupling, r²SCAN's mean masses were 8% off for the electrons of 12 semiconductors and 13% off for the holes of nine, which were mostly too light."}, "notes": ["A carrier's mass is the harmonic mean over directions.", "The distance to the next band is the least at one k-point, among the states within 0.1 eV of the edge.", "Spin–orbit coupling on its heavy atoms can change the masses markedly.", "Coordinates of k are in the reciprocal axes of the conventional cell.", "The remaining notes are on the crystal's structure and ground state.", "The gap in r²SCAN+rVV10 is typically 20 to 30% too narrow, by our tests.", "With spin–orbit coupling a gap in r²SCAN+rVV10 is usually too narrow, so it needn't be nearer the real one than the gap without."], "values": {"electron_mass_mₑ": 0.42, "electron_masses_by_direction_mₑ": {"at 13° from a": 0.41, "along b": 0.42, "at 13° from the normal to the ab plane": 0.43}, "electron_density_of_states_mass_mₑ": 0.92, "effective_density_of_conduction_states_at_300_K_per_cm3": 2.2e+19, "conduction_bottom_at": "zone-boundary point k = (0.5, 0.5, −0.5)", "distance_to_the_next_conduction_band_eV": 0.01, "hole_mass_mₑ": 0.82, "hole_masses_by_direction_mₑ": {"along b": 0.68, "at 8° from a": 0.77, "at 8° from the normal to the ab plane": 1.1}, "hole_density_of_states_mass_mₑ": 1.2, "effective_density_of_valence_states_at_300_K_per_cm3": 3.4e+19, "valence_top_at": "Γ", "distance_to_the_next_valence_band_eV": 0.0}, "structure": {"cell": {"a": 8.259, "b": 4.767, "c": 8.297, "beta": 109.37}, "sites": [["Ba", "2m", 0.2479, 0, 0.7322], ["Ba", "2n", 0.2603, 0.5, 0.27], ["Te", "1a", 0, 0, 0], ["Te", "1e", 0.5, 0.5, 0], ["Se", "1f", 0, 0.5, 0.5], ["S", "1g", 0.5, 0, 0.5]], "relaxed_in": "r²SCAN+rVV10", "starting_structure": "a calculated one from the Alexandria database"}, "ground_state": {"method": "r²SCAN+rVV10", "program": "dft", "energy_above_hull_meV_per_atom": 24, "magnetic_order": "none"}, "notes_on_the_results": {"notes": ["The conduction band comes within 0.02 eV of its bottom at Γ too."]}, "run_times": {"this_property": ["r²SCAN+rVV10 single point with band energies (8 atoms, 32 k-points, bands at 52 k-points): 18 s on 4 vCPUs (AMD EPYC).", "r²SCAN+rVV10 single point with band energies, 5 runs (8 atoms, 32 k-points): from 12 s (bands at 263 k-points) to 17 s (bands at 320 k-points) on 16 vCPUs (AMD EPYC), summing to 68 s.", "BoltzTraP2, band interpolation and Boltzmann transport (8 atoms, 7 bands, 812 irreducible k-points): 33 s on 4 vCPUs (AMD EPYC).", "Together these used 22 vCPU-minutes."]}}